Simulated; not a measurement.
{"formula": "AgAuAl2O4", "space_group": "P-6m2", "property": "Raman spectrum", "method": {"name": "harmonic modes at Γ, from force constants, Born charges and Raman tensors by perturbation theory in r²SCAN, with Placzek's formula for a powder's areas at 532 nm and 300 K, off resonance", "program": "The DFT code, with our own scripts for the modes, their symmetries and their areas", "known_error": "In our tests on 40 insulators, half of 110 measured Raman lines were met within 1.4%, and nine in ten within 7%; the line of largest area was the one that is measured strongest in 8 of 10 crystals (whose spectra we took from memory), and no efficiency was set against a measured one."}, "notes": ["Strongest means of largest area. Widths aren't calculated, and a narrow line may stand taller.", "Only a few kinds of bond are examined in naming a mode's motion, so it may also stretch others.", "The values leave out spin–orbit coupling.", "The remaining notes are on the crystal's structure and ground state.", "r²SCAN puts Cu's and Ag's filled d levels too high, so such a compound's gap is typically 0.8 to 1.5 eV too narrow, and can close."], "caution": "Some of these results are doubtful; see the notes after them.", "structure": {"cell": {"a": 2.89, "c": 12.245}, "sites": [["Ag", "1a", 0, 0, 0], ["Au", "1d", "1/3", "2/3", 0.5], ["Al", "2i", "2/3", "1/3", 0.2501], ["O", "2g", 0, 0, 0.1723], ["O", "2h", "1/3", "2/3", 0.3273]], "relaxed_in": "r²SCAN", "starting_structure": "a calculated one from the Open Quantum Materials Database"}, "values": {"lines_allowed_by_symmetry": 10, "strongest_line_cm-1": 713, "strongest_line_percent_of_area": 82, "strongest_line_efficiency_1e-9_per_cm_per_sr": 610, "total_efficiency_1e-9_per_cm_per_sr": 750, "lines": [{"frequency_cm-1": 58, "symmetry": "E′", "area_percent_of_strongest": 1, "kinetic_energy_and_motion": "Ag 65%, Au 34%"}, {"frequency_cm-1": 59, "symmetry": "E″", "area_percent_of_strongest": "<1", "kinetic_energy_and_motion": "O 53%, Al 47%"}, {"frequency_cm-1": 110, "symmetry": "E′", "area_percent_of_strongest": "<1", "kinetic_energy_and_motion": "Al 37%, O 35%, Au 19%"}, {"frequency_cm-1": 297, "symmetry": "A1′", "area_percent_of_strongest": "<1", "kinetic_energy_and_motion": "Al 56%, O 44%"}, {"frequency_cm-1": 414, "symmetry": "E″", "area_percent_of_strongest": "<1", "kinetic_energy_and_motion": "O 99%; stretches Al–O"}, {"frequency_cm-1": 424, "symmetry": "E′", "area_percent_of_strongest": 6, "kinetic_energy_and_motion": "O 98%; stretches Al–O"}, {"frequency_cm-1": 479, "symmetry": "E″", "area_percent_of_strongest": "<1", "kinetic_energy_and_motion": "Al 52%, O 48%; stretches Al–O"}, {"frequency_cm-1": 486, "symmetry": "E′", "area_percent_of_strongest": "<1", "kinetic_energy_and_motion": "O 51%, Al 49%; stretches Al–O"}, {"frequency_cm-1": 713, "symmetry": "A1′", "area_percent_of_strongest": 100, "kinetic_energy_and_motion": "O 100%"}, {"frequency_cm-1": 802, "symmetry": "A1′", "area_percent_of_strongest": 14, "kinetic_energy_and_motion": "O 56%, Al 44%; stretches Al–O"}], "optical_modes_by_where_symmetry_allows_them": {"Raman": "3A1′ + 3E″", "infrared": "4A2″", "Raman and infrared": "4E′"}, "mean_electronic_permittivity": 6.47}, "ground_state": {"method": "r²SCAN", "program": "dft", "energy_above_hull_meV_per_atom": 11, "magnetic_order": "none"}, "notes_on_the_results": {"notes": ["In the vibration at 713 cm⁻¹, with the largest move of an atom taken as 0.1 Å, the first-order changes of length include +0.05 Å for Al–O (1.92 Å long), −0.10 Å for Ag–O (2.11 Å long) and −0.10 Å for Au–O (2.12 Å long).", "For the three strongest lines, the sites with at least 15% of the kinetic energy are: O1 (50%) and O2 (50%) in the A1′ line at 713 cm⁻¹; Al (44%), O2 (29%) and O1 (28%) in the A1′ line at 802 cm⁻¹; O1 (59%) and O2 (40%) in the E′ line at 424 cm⁻¹. An element's sites are numbered in the structure's order.", "With a least direct gap of only 2.21 eV in r²SCAN, the Raman strengths are rough, and in our test a gap of 1.2 eV gave ZnO the wrong strongest line. They grow fast as a gap narrows, so any error in the gap shows in them, and a laser of 2.33 eV that is near the real gap, or above it, gives other strengths, by resonance.", "Polar modes are given at their transverse frequencies, with only the Raman area that is scattered within about 15 cm⁻¹ of those. Their longitudinal and oblique waves scatter at other frequencies, up to 818 cm⁻¹, and are left out of the lines, the total and the shares.", "A separate calculation of its harmonic spectrum, by frozen waves, found no imaginary mode at its own wavevectors."]}, "run_times": {"this_property": ["r²SCAN DFPT Γ-point phonons, permittivity and Born charges with their ground state (8 atoms, 243 k-points, further k-points of its own for the field's response): 18 s on 16 vCPUs (AMD EPYC).", "r²SCAN DFPT Raman tensors and χ⁽²⁾ with their ground state (8 atoms, 128 k-points, 363-point k-mesh for the density and further k-points of its own for the field's response): 2.0 min on 16 vCPUs (AMD EPYC).", "Together these used 37 vCPU-minutes."]}}